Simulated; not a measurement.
{"formula": "Y2MgC", "space_group": "P6_3/mmc", "property": "a calculation that gave no result", "of": {"calculation": "magnetocrystalline anisotropy", "settings": {"functional": "r2SCAN", "self-consistent": false}}, "method": {"name": "magnetocrystalline anisotropy, for the crystal as relaxed in r²SCAN", "program": "dft"}, "caution": "The crystal's structure or ground state is in some doubt; see the notes after the results.", "structure": {"cell": {"a": 3.585, "c": 17.239}, "sites": [["Y", "4f", "1/3", "2/3", 0.5783], ["Mg", "2c", "1/3", "2/3", 0.25], ["C", "2a", 0, 0, 0]], "relaxed_in": "r²SCAN", "starting_structure": "a calculated one from the Alexandria database"}, "ground_state": {"method": "r²SCAN", "program": "dft", "energy_above_hull_meV_per_atom": 27, "magnetic_order": "antiferromagnetic"}, "notes_on_the_results": {"notes": ["The anisotropy is not settled, since the spins' response to spin–orbit coupling could not be solved.", "The remaining notes are on the crystal's structure and ground state.", "Only some starts reach its moments, and DFT often gives such a metal moments that the real one lacks, so this one's may not be real."]}, "run_times": {"this_calculation": ["r²SCAN single point with force-theorem magnetic anisotropy, stopped by an error (8 atoms, 363 k-points, spin-polarised): 24 s on 16 vCPUs (AMD EPYC)."]}}